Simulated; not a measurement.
{"formula": "Sr2NbVO6", "space_group": "I4/m", "property": "magnetic ordering temperature, exchange couplings and magnons", "method": {"name": "r²SCAN linear response, with a classical Monte Carlo", "program": "The DFT code and UppASD 6.0.2", "known_error": "On insulators it came within a fifth of the measured ordering temperature for 10 of 16 in our first test, but within a quarter for only 3 of 11 in a second, where it gave 0.5 to 5 times the measured one."}, "notes": ["The spins are turned slightly, with all the electrons free to relax, and the energy is mapped on E = −Σ J e·e over pairs of unit vectors, so a positive J favours parallel spins.", "The response is on a k-mesh of 405 points, with 212 empty bands and a smearing of 0.1 eV.", "The response leaves out the U with which the crystal was relaxed.", "The Curie–Weiss temperature is much rougher than an ordering temperature, and can have the wrong sign where couplings compete.", "The remaining notes are on the crystal's structure and ground state.", "In our tests on oxides, the gap in r²SCAN with a U missed measured ones by 0.5 eV on average, and was about as often too wide as too narrow.", "r²SCAN+U can choose the wrong magnetic order, or give one to a crystal that really has none.", "With a U, an order of the d orbitals can distort a crystal far more than it really does."], "caution": "Some of these results are doubtful; see the notes after them.", "values": {"neel_temperature_K": null}, "structure": {"cell": {"a": 5.546, "c": 8.082}, "sites": [["Sr", "4d", 0, 0.5, 0.25], ["Nb", "2a", 0, 0, 0], ["V", "2b", 0, 0, 0.5], ["O", "4e", 0, 0, 0.2454], ["O", "8h", 0.2149, 0.2863, 0]], "relaxed_in": "r²SCAN+U (U = 1 eV on V)", "starting_structure": "a calculated one from the Open Quantum Materials Database"}, "ground_state": {"method": "r²SCAN+U", "program": "dft", "energy_above_hull_meV_per_atom": 0, "magnetic_order": "antiferromagnetic"}, "notes_on_the_results": {"notes": ["Since this calculation closes the gap, none of the figures below is given as a value.", "In this calculation it is a metal, although the ground state has a gap, so what follows are a metal's couplings and may be far from the insulator's. Its spins are V 1.89 μB, with what they induce around them.", "The chief couplings in meV, each with the first atom's number of such neighbours and how their spins lie: V–V +1.50 (4 at 5.55 Å, parallel), −6.60 (8 at 5.63 Å, opposed), −0.56 (4 at 7.84 Å, parallel), −1.42 (2 at 8.08 Å, parallel).", "All of one atom's couplings add up to: V +54.2 meV. In such a sum each counts as positive where it favours this order. The model fades them out between 7 and 14 Å, and each sum is of the faded ones, though the chief couplings are given whole. In the model, parallel spins lie 52 meV per spin above this order, with the structure held.", "In the model this order is stable against every small turn, so no spiral, canting or other order lies lower.", "In a classical Monte Carlo (UppASD) it orders at 160 K, against 210 K in mean field. The Curie–Weiss temperature is −195 K.", "Magnons, by UppASD's linear spin-wave theory without anisotropy: their band is 67 meV wide, and long waves travel at 30 km/s in the fastest direction and 25 in the slowest. The higher magnons would be broadened by the electrons' spin flips.", "The remaining notes are on the crystal's structure and ground state.", "The crystal's relaxation began in space group Fm-3m with 10 atoms in the primitive cell, and didn't keep that symmetry."]}, "run_times": {"this_property": ["r²SCAN single point (20 atoms, 64 k-points, spin-polarised, light settings): 16 s on 16 vCPUs (AMD EPYC).", "r²SCAN single point with exchange couplings (20 atoms, 405 k-points, spin-polarised): 24 min on 32 vCPUs (AMD EPYC).", "UppASD, classical Heisenberg Monte Carlo temperature scan with the model's ground state and spin waves (2 spins and 86 couplings per cell, supercells of some thousands of spins): 26 s on 16 vCPUs (AMD EPYC).", "Together these used 13 vCPU-hours."]}}